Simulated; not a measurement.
{"formula": "Li3U2PuS6", "space_group": "C2/m", "property": "magnetic ground state among collinear orders", "method": {"name": "r²SCAN", "program": "dft", "known_error": "On compounds of Ce, Yb and the actinides in our tests, it told rightly whether a magnet has a net moment or is an antiferromagnet in 29 of 41, and gave moments to 30 of 43 that have no magnetic order."}, "notes": ["The moments are spins alone, and a site's is that within a sphere whose radius is about 0.4 of its atom's shortest bond.", "A label such as S1 counts that element's sites, in the structure's order.", "The values with spin–orbit coupling rest on a further run, with no atom moved and the spins started along c. All the others leave it out. A small change in an actinide's spin doesn't show that the coupling matters little.", "The polarisation is averaged over about 0.1 eV.", "A partly filled 5f shell has several states in r²SCAN, and a calculation can end in one that is up to 0.1 eV per atom above the lowest, with another gap and another ranking of the magnetic orders.", "The moments on uranium and plutonium are the spins alone, without the orbital moment, which opposes the spin and is usually as large or larger. The real moments on uranium and plutonium, and their order, may be quite different, or they may vanish. With five 5f electrons plutonium's real moment is about 1 μB at most, and with six it is zero, so a larger spin here doesn't mean a larger real moment.", "r²SCAN can give a metal moments that are too large, or that the real one lacks, and can choose the wrong order."], "caution": "Some of these results are doubtful; see the notes after them.", "values": {"magnetic_order": "ferromagnetic", "kind_of_order_is_decided_in_this_method": false, "net_moment_μB_per_formula_unit": 11.0, "magnetisation_T": 0.5, "site_moments_μB": {"U": 2.42, "Pu": 4.9, "S1": -0.03, "S2": -0.04}, "spin_polarisation_at_fermi_level_percent": 100, "whole_band_gap_of_the_insulating_spin_eV": 3.06, "with_spin_orbit": {"sizes_of_spin_moments_μB": {"U": 2.29, "Pu": 4.71}, "net_spin_moment_μB_per_formula_unit": 10.63}, "without_it_on_the_same_k_points": {"sizes_of_spin_moments_μB": {"U": 2.42, "Pu": 4.9}, "net_spin_moment_μB_per_formula_unit": 11.0}, "list_of_orders": [{"order": "parallel spins", "energy_meV_per_magnetic_atom": 0}, {"order": "spins opposed in none of the U–U pairs at 3.97 Å, all of the Pu–Pu pairs at 6.66 Å and all of the U–U pairs at 6.66 Å", "energy_meV_per_magnetic_atom": 4.5}, {"order": "spins opposed in 1/3 of the U–U pairs at 3.97 Å, half of the Pu–Pu pairs at 6.66 Å and 3/4 of the U–U pairs at 6.66 Å", "energy_meV_per_magnetic_atom": 17.1}, {"order": "spins opposed in all of the U–U pairs at 3.97 Å, none of the Pu–Pu pairs at 6.66 Å and half of the U–U pairs at 6.66 Å", "energy_meV_per_magnetic_atom": 63}, {"order": "Pu opposed to U", "energy_meV_per_magnetic_atom": 72}]}, "structure": {"cell": {"a": 6.876, "b": 11.926, "c": 6.657, "beta": 110.02}, "sites": [["Li", "2a", 0, 0, 0], ["Li", "4g", 0, 0.3331, 0], ["U", "4h", 0, 0.1665, 0.5], ["Pu", "2d", 0, 0.5, 0.5], ["S", "4i", 0.2494, 0, 0.7576], ["S", "8j", 0.2465, 0.168, 0.2442]], "relaxed_in": "r²SCAN", "starting_structure": "a calculated one from the Alexandria database"}, "ground_state": {"method": "r²SCAN", "program": "dft", "energy_above_hull_meV_per_atom": 37}, "notes_on_the_results": {"notes": ["By their coarse meshes of k-points, the list's energies can be several meV off.", "The magnetic order is undecided, since the lowest states are too close to rank with confidence. One of them has opposed spins and no net moment, and the values are for another.", "This is the lowest state found from 14 collinear starts. The list's distances and energies, per U or Pu atom, are from rougher runs with fewer k-points, on the structure relaxed from parallel spins. With the full k-points, and relaxed only where that promised a gain, the best other state lies 2.3 meV per U or Pu atom higher. The list leaves out further states, from +25 up.", "It is a half-metal, with its gap in the minority spin. r²SCAN puts the filled 5f levels of uranium and plutonium too high and the empty ones too low, which can close a gap, and then makes its magnetic order and spin polarisation unreliable."]}}